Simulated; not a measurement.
{"formula": "FeNi4Ir2", "space_group": "C2/m", "property": "orbital make-up of the electronic states", "method": {"name": "r²SCAN, with Löwdin's projections of the states", "program": "our DFT code", "known_error": "In our tests on 61 crystals, our DFT code and VASP agreed within 0.05 eV on a centre and 1 point on a share nine times in ten, but another choice of orbitals often changes a share by 10 to 60% of itself, and typically moves a centre by 0.1 eV, or by 0.3 for an early metal's d and 0.7 for a metal's p."}, "notes": ["Our DFT code projects the states on free atoms' orbitals, made orthogonal by Löwdin's method, and our own script averages over energy, so counts and shares are approximate.", "A shell's centre is the mean energy of the middle 80% of its filled states, over all its element's atoms, and its marks are the means around their 10% and 90% points. Its count includes its share of the bonds, so a formally empty shell has one too.", "Energies are from the Fermi level, and states are counted down to −12 eV. A shell may have gaps between its marks, so its centre is a mean and needn't be a level. Weight in a distant band can pull a mark far out, and the centre too.", "Densities of states are of both spins, and are converged to about 5%, except beside narrow peaks and in dips. Those at the Fermi level are averaged over about 0.1 eV, so beside a steep edge they take in its tail.", "The rest of the states lies in shells that aren't named, such as most elements' outer s, or in no orbital, as between the atoms. Most metals' empty p shells aren't projected on, so their neighbours' counts and shares take in part of that weight.", "These states are calculated without spin–orbit coupling, which would split Ir 5d.", "The remaining notes are on the crystal's structure and ground state.", "r²SCAN puts the magnetic metals Cr, Fe and Co too low in energy beside many of their compounds, so one that has been made can seem unstable, most of all where that element is among its competing phases.", "r²SCAN can give a metal moments that are too large, or that the real one lacks, and can choose the wrong order."], "structure": {"cell": {"a": 8.074, "b": 3.64, "c": 5.772, "beta": 98.37}, "sites": [["Fe", "2a", 0, 0, 0], ["Ni", "4i", 0.142, 0, 0.4322], ["Ni", "4i", 0.4309, 0, 0.2939], ["Ir", "4i", 0.2859, 0, 0.8455]], "relaxed_in": "r²SCAN", "starting_structure": "a calculated one from the Alexandria database"}, "values": {"filled_shells": {"Fe 3d": {"electrons_per_atom": 6.5, "centre_eV": -3.39, "lower_mark_eV": -5.7, "upper_mark_eV": -0.9}, "Ni 3d": {"electrons_per_atom": 8.8, "centre_eV": -2.24, "lower_mark_eV": -4.4, "upper_mark_eV": -0.7}, "Ir 5d": {"electrons_per_atom": 8.1, "centre_eV": -3.48, "lower_mark_eV": -5.8, "upper_mark_eV": -0.6}}, "states_at_the_fermi_level_per_eV_per_atom": 0.9, "mean_states_per_eV_per_atom_in_ranges_from_the_fermi_level": {"−1.5 to 0 eV": 1.54, "−0.3 to 0 eV": 1.08, "0 to 0.3 eV": 0.86, "0 to 1.5 eV": 0.77}, "shares_at_the_fermi_level_percent": {"Ni 3d": 57, "Ir 5d": 27, "Fe 3d": 9, "the rest": 7}, "states_at_the_fermi_level_per_eV_per_atom_of_its_element": {"Fe 3d": 0.58, "Ni 3d": 0.89, "Ir 5d": 0.85}}, "ground_state": {"method": "r²SCAN", "program": "our DFT code", "energy_above_hull_meV_per_atom": 61, "magnetic_order": "ferromagnetic"}, "notes_on_the_results": {"notes": ["Within 1.5 eV of the Fermi level the density of states, per eV and atom and averaged over about 0.1 eV, is highest (2.29) at the lower end of that range. Within 1.5 eV of the Fermi level it is lowest (0.56) at +1.25 eV."]}, "run_times": {"this_property": ["Our DFT code, r²SCAN single point with density of states (7 atoms, 726 k-points, 4,800-point k-mesh for the density of states, spin-polarised): 1.8 min on 16 vCPUs (AMD EPYC)."]}}